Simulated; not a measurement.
{"series": "CH3C(C)CHC(C)CH2*, on the clean faces of conductors", "what_changes": "the face", "about": "These values are gathered from the members' own records, and the series may have further members that aren't given here. A pair of members is compared in the methods that have both. The methods disagree on it if two put it in opposite orders, each by more than any stated margin, and it's otherwise too close to tell if one is within that margin. Signs are counted likewise. A percentage is null where the mean size is within the margin. Agreement between methods doesn't show that they're right.", "quantities": [{"quantity": "the energy of 7 CH4(g) → CH3C(C)CHC(C)CH2* + 11 H2(g), in eV", "methods_and_checks": ["Plane-wave PAW DFT. rev-vdW-DF2 made the structures and vibrations, from starts that learned potentials proposed, and r²SCAN+rVV10, optB88-vdW and RPBE are single points on those structures. optB88-vdW is close kin to rev-vdW-DF2, so their agreement shows little, and RPBE has no dispersion, so it binds large fragments too weakly. A star marks what is adsorbed. Each fragment is alone in its cell on a clean face, where a film that grows is crowded and rough. Energies are electronic, with no zero-point energy unless they say so. Against 9 binding energies of H, O and small molecules on Ru, Rh and Ir, derived from measurements, the mean absolute error was 0.33 eV (29% of the mean size) in rev-vdW-DF2, 0.49 (43%) in r²SCAN+rVV10, 0.33 (29%) in optB88-vdW and 0.29 (25%) in RPBE. In rev-vdW-DF2, all of them were too strong. RPBE's error is mostly that of NH₃ and two alkanes, which it binds too weakly or not at all. In rev-vdW-DF2, 7 differences between them of over 0.2 eV (0.61 on average) were 25% off, and 100% had the right sign. So rev-vdW-DF2 missed our pass mark (0.2 eV and 25%, with differences under 50% off and 85% right in sign). Trends between faces are barely tested. No measured case had a halogen, a precursor or a large ligand, or was on Mo or a compound."], "members": [{"member": "Ru(0001)", "rev-vdW-DF2": 5.34, "r²SCAN+rVV10": 5.95, "optB88-vdW": 5.56, "RPBE": 7.95}, {"member": "Ru(10-15)", "rev-vdW-DF2": 4.29, "r²SCAN+rVV10": 4.89, "optB88-vdW": 4.55, "RPBE": 7.06}], "agreement": {"margin": 0.05, "all methods but RPBE": {"on_each_member's_sign": {"agree": 2, "disagree": 0}, "on_each_pair's_order": {"agree": 1, "disagree": 0}}, "all methods": {"on_each_member's_sign": {"agree": 2, "disagree": 0}, "on_each_pair's_order": {"agree": 1, "disagree": 0}}, "r²SCAN+rVV10 against rev-vdW-DF2": {"on_each_member's_sign": {"agree": 2, "disagree": 0}, "on_each_pair's_order": {"agree": 1, "disagree": 0}, "mean_difference": 0.605, "mean_absolute_difference_as_percent_of_the_mean_size": 12.6, "mean_absolute_difference_in_changes_between_members_as_percent_of_their_mean_size": 1.0}, "optB88-vdW against rev-vdW-DF2": {"on_each_member's_sign": {"agree": 2, "disagree": 0}, "on_each_pair's_order": {"agree": 1, "disagree": 0}, "mean_difference": 0.24, "mean_absolute_difference_as_percent_of_the_mean_size": 5.0, "mean_absolute_difference_in_changes_between_members_as_percent_of_their_mean_size": 3.8}, "RPBE against rev-vdW-DF2": {"on_each_member's_sign": {"agree": 2, "disagree": 0}, "on_each_pair's_order": {"agree": 1, "disagree": 0}, "mean_difference": 2.69, "mean_absolute_difference_as_percent_of_the_mean_size": 55.9, "mean_absolute_difference_in_changes_between_members_as_percent_of_their_mean_size": 15.2}}}]}